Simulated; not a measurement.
{"formula": "C16H18N4O4", "space_group": "P-1", "property": "electric field gradients and quadrupole couplings", "method": {"name": "r²SCAN+rVV10", "program": "dft", "known_error": "In our tests on 74 crystals, 83 quadrupole couplings of various elements lay typically 10% from the measured ones, and within 25% four times in five, though small ones can be far off."}, "notes": ["The gradients are for atoms at rest. Vzz is the tensor's principal value of largest size. A coupling is the size of eQVzz/h, for the isotope's tabulated quadrupole moment Q (Stone, IAEA, INDC(NDS)-0833, 2021). A site's number counts its element's sites in the structure's order.", "Our tests had no ²H, and no ¹⁴N in a molecule. Where water or a CH₃, NH₃ or NH₄ group turns, a measured coupling is an average, and can be far smaller."], "caution": "Some of these results are doubtful; see the notes after them.", "structure": {"cell": {"a": 5.083, "b": 6.973, "c": 11.291, "alpha": 99.08, "beta": 104.75, "gamma": 101.66}, "sites": [["C", "2i", 0.0606, 0.3612, 0.2069], ["C", "2i", 0.1838, 0.0613, 0.1787], ["C", "2i", 0.1988, 0.4298, 0.124], ["C", "2i", 0.2535, 0.1621, 0.6319], ["C", "2i", 0.3226, 0.1169, 0.0929], ["C", "2i", 0.328, 0.3051, 0.0644], ["C", "2i", 0.3959, 0.4547, 0.5324], ["C", "2i", 0.4293, 0.2512, 0.5559], ["H", "2i", 0.047, 0.5455, 0.7466], ["H", "2i", 0.1213, 0.9135, 0.6791], ["H", "2i", 0.172, 0.9156, 0.2025], ["H", "2i", 0.2017, 0.5785, 0.1064], ["H", "2i", 0.1805, 0.439, 0.4748], ["H", "2i", 0.3508, 0.7397, 0.3945], ["H", "2i", 0.3844, 0.1425, 0.4677], ["H", "2i", 0.4281, 0.3461, -0.0051], ["H", "2i", 0.4224, 0.5573, 0.6211], ["O", "2i", 0.145, 0.2569, 0.6978], ["O", "2i", 0.2341, 0.9676, 0.6227], ["N", "2i", 0.0535, 0.18, 0.233], ["N", "2i", 0.4392, 0.9726, 0.0388]], "relaxed_in": "r²SCAN+rVV10", "starting_structure": "a measured one from the Crystallography Open Database"}, "values": {"sites": {"C1": {"Vzz_1e21_V_per_m2": 3.56, "asymmetry": 0.72}, "C2": {"Vzz_1e21_V_per_m2": 3.49, "asymmetry": 0.54}, "C3": {"Vzz_1e21_V_per_m2": 3.09, "asymmetry": 0.04}, "C4": {"Vzz_1e21_V_per_m2": 4.07, "asymmetry": 0.82}, "C5": {"Vzz_1e21_V_per_m2": -2.39, "asymmetry": 0.64}, "C6": {"Vzz_1e21_V_per_m2": 3.86, "asymmetry": 0.09}, "C7": {"Vzz_1e21_V_per_m2": -0.57, "asymmetry": 0.77}, "C8": {"Vzz_1e21_V_per_m2": 0.74, "asymmetry": 0.55}, "H1": {"Vzz_1e21_V_per_m2": 2.6, "asymmetry": 0.06, "isotope": "2H", "quadrupole_coupling_size_MHz": 0.18, "highest_NQR_line_MHz": 0.138}, "H2": {"Vzz_1e21_V_per_m2": 1.94, "asymmetry": 0.17, "isotope": "2H", "quadrupole_coupling_size_MHz": 0.134, "highest_NQR_line_MHz": 0.106}, "H3": {"Vzz_1e21_V_per_m2": 2.75, "asymmetry": 0.05, "isotope": "2H", "quadrupole_coupling_size_MHz": 0.19, "highest_NQR_line_MHz": 0.145}, "H4": {"Vzz_1e21_V_per_m2": 2.83, "asymmetry": 0.06, "isotope": "2H", "quadrupole_coupling_size_MHz": 0.196, "highest_NQR_line_MHz": 0.15}, "H5": {"Vzz_1e21_V_per_m2": 2.73, "asymmetry": 0.02, "isotope": "2H", "quadrupole_coupling_size_MHz": 0.189, "highest_NQR_line_MHz": 0.143}, "H6": {"Vzz_1e21_V_per_m2": 2.62, "asymmetry": 0.05, "isotope": "2H", "quadrupole_coupling_size_MHz": 0.181, "highest_NQR_line_MHz": 0.138}, "H7": {"Vzz_1e21_V_per_m2": 2.74, "asymmetry": 0.05, "isotope": "2H", "quadrupole_coupling_size_MHz": 0.19, "highest_NQR_line_MHz": 0.145}, "H8": {"Vzz_1e21_V_per_m2": 2.87, "asymmetry": 0.03, "isotope": "2H", "quadrupole_coupling_size_MHz": 0.198, "highest_NQR_line_MHz": 0.15}, "H9": {"Vzz_1e21_V_per_m2": 2.75, "asymmetry": 0.01, "isotope": "2H", "quadrupole_coupling_size_MHz": 0.19, "highest_NQR_line_MHz": 0.143}, "O1": {"Vzz_1e21_V_per_m2": -14.6, "asymmetry": 0.11, "isotope": "17O", "quadrupole_coupling_size_MHz": 9.03, "highest_NQR_line_MHz": 2.7}, "O2": {"Vzz_1e21_V_per_m2": 12.2, "asymmetry": 0.13, "isotope": "17O", "quadrupole_coupling_size_MHz": 7.55, "highest_NQR_line_MHz": 2.26}, "N1": {"Vzz_1e21_V_per_m2": -8.47, "asymmetry": 0.25, "Vzz_axis": "at 60° to its shortest bond (to C)", "isotope": "14N", "quadrupole_coupling_size_MHz": 4.19, "highest_NQR_line_MHz": 3.4}, "N2": {"Vzz_1e21_V_per_m2": -10.8, "asymmetry": 0.33, "Vzz_axis": "at 59° to its shortest bond (to N)", "isotope": "14N", "quadrupole_coupling_size_MHz": 5.32, "highest_NQR_line_MHz": 4.42}}}, "ground_state": {"method": "r²SCAN+rVV10", "program": "dft", "energy_above_hull_meV_per_atom": 216, "magnetic_order": "none"}, "notes_on_the_results": {"notes": ["By Löwdin's projections, N1's p orbital along the axis of Vzz holds 1.55 electrons, and the two across it 1.17 each on average; N2's p orbital along the axis of Vzz holds 1.56 electrons, and the two across it 1.06 each on average. These counts move charge from anions to cations, so they compare only between sites with like neighbours, and to about 0.03 electron. In our tests such counts followed large changes of a gradient, but not always those of about 10%.", "Where the asymmetry is near 1, Vzz's sign and axis say little.", "The remaining notes are on the crystal's structure and ground state.", "Its volume ends 6% smaller than in the measured structure from which it began. The calculation leaves out thermal and zero-point expansion.", "In our tests on crystals of molecules, so narrow a gap in r²SCAN+rVV10 was typically 25 to 40% narrower than HSE06's, which may itself be too narrow."]}, "run_times": {"this_property": ["r²SCAN+rVV10 single point with electric field gradients (42 atoms, 120 k-points): 19 s on 16 vCPUs (Intel Xeon).", "r²SCAN+rVV10 single point (42 atoms, 120 k-points): 44 s on 16 vCPUs (Intel Xeon).", "Together these used 17 vCPU-minutes."]}}